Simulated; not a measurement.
{"formula": "NdN", "space_group": "Fm-3m", "property": "relaxed structure and ground state", "method": {"name": "r²SCAN+D3", "program": "our DFT code", "in_general": "The crystal is relaxed with density functional theory in our DFT code, a plane-wave PAW code, using r²SCAN+D3, with spin. That is r²SCAN, a meta-GGA functional, with the D3(BJ) correction for dispersion forces. DFT starts from a learned potential's guess (PET-MAD or PET-OMat) where that lies near the starting structure, and from the starting structure too where the guess goes far. A few collinear magnetic orders are tried wherever a moment survives, and the relaxation keeps the starting symmetry unless such an order lowers it. All this is at 0 K, for perfectly ordered crystals, without zero-point energy, spin–orbit coupling or a Hubbard U. D3 adds an attraction between pairs of atoms, whose strength goes by their elements and their numbers of neighbours. It is used with Becke–Johnson damping and without its three-body term. D4 has one, but its pair terms differ too, since they depend on charges and have other fitted numbers. In the binding between layers, chains or molecules, that difference outweighed the triples in about half of 38 crystals that we compared. For some elements the pairs' strength can change abruptly with the number of neighbours, which put steps of up to 75 meV per atom in the energies of their measured crystals as we scaled the cells. Such steps turned up with Cr, Mn, Fe, Co, Ni, Ge, Mo, Tc, Ru, Pd, In, Sn, W, Re, Tl and Pb, though seldom with some of them.", "caveats": ["Holding 4f in the core leaves false steps in formation energy. Beyond La's own error against measurement, our sesquioxides in plain r²SCAN are bound too weakly by 0.4 eV for each Pr, 0.25 for Nd and 0.1 for Sm, and too strongly by up to 0.1 for Tb to Er and 0.2 for Tm.", "The steps are smaller in alloys. The energy above competing phases mostly cancels these steps. A frozen 4f shell overstates the lanthanides' contraction. In our r²SCAN tests against measured cells, insulators' volumes were typically 2% too large with Pr or Nd and 1 to 2% too small with Dy to Tm, against 0.5% too large with Y, La or Lu.", "Our PAW files hold the 4f electrons of Nd in the core, as those of a trivalent ion, so its 4f moments and levels are left out unless a method treats that shell by name."]}, "notes": ["Nd is calculated as trivalent, with its 4f electrons held in the core, so their moment and levels are left out. Its PAW file is pslibrary's, regenerated by Quantum ESPRESSO 7.5's atomic code with an added f projector that was set by agreement with VASP.", "Holding 4f in the core leaves false steps in formation energy. Beyond La's own error against measurement, our sesquioxides in plain r²SCAN are bound too weakly by 0.4 eV for each Pr, 0.25 for Nd and 0.1 for Sm, and too strongly by up to 0.1 for Tb to Er and 0.2 for Tm. Gd's and Lu's, with 4f in the valence, are 0.15 and 0.2 too weak on that scale. The steps are smaller in alloys. The energy above competing phases mostly cancels these steps. A frozen 4f shell overstates the lanthanides' contraction. In our r²SCAN tests against measured cells, insulators' volumes were typically 2% too large with Pr or Nd and 1 to 2% too small with Dy to Tm, against 0.5% too large with Y, La or Lu."], "structure": {"cell": {"a": 5.139}, "sites": [["Nd", "4a", 0, 0, 0], ["N", "4b", 0.5, 0.5, 0.5]], "relaxed_in": "r²SCAN+D3", "starting_structure": "a measured one from the Crystallography Open Database", "before_relaxation": {"space_group": "Fm-3m", "cell": {"a": 5.132}, "sites": [["Nd", "4a", 0, 0, 0], ["N", "4b", 0.5, 0.5, 0.5]]}}, "values": {"volume_Å3_per_atom": 16.97, "density_g_per_cm3": 7.74, "formation_energy_eV_per_atom": -1.654, "band_gap_eV": 0.1, "least_direct_gap_eV": 0.18, "magnetic_order_without_4f_moments": "none"}, "measured": ["Measured at an unlisted temperature: a = 5.132 Å (Monatshefte für Chemie 111, 945, 1980; COD 1537963). The relaxed volume is 0.4% larger."], "notes_on_the_results": {"notes": ["Relaxed NdN: space group Fm-3m, 2 atoms in the primitive cell, 16.97 Å³ per atom, 7.74 g/cm³", "Neighbours: Nd has 6 N at 2.57 Å and 12 Nd at 3.63 Å [NdN₆ octahedron]. N has 6 Nd at 2.57 Å.", "Formation energy: −1.654 eV per atom, from double hcp Nd (space group P6_3/mmc) and N₂ molecules.", "Magnetism: no moments survive from a start with parallel spins. Nd's 4f moment is left out, since its 4f electrons are held in the core.", "Band gap (r²SCAN+D3): 0.10 eV, indirect, from Γ to X. The least direct gap is 0.18 eV, at X."]}, "run_times": {"this_calculation": ["Our DFT code, r²SCAN+D3 single point, 5 runs (2 atoms): from 3 s (14×14×14 k-mesh) to 4 s (10×10×10 k-mesh) on 4 vCPUs (AMD EPYC), summing to 17 s.", "Our DFT code, r²SCAN+D3 relaxation (2 atoms, 8×8×8 k-mesh, 5 steps): 4 s on 4 vCPUs (AMD EPYC).", "Our DFT code, r²SCAN+D3 single point with band energies, 3 runs (2 atoms, 9×9×9 k-mesh): from 3 s (bands at 13 k-points) to 4 s (bands at 132 k-points) on 4 vCPUs (AMD EPYC), summing to 10 s.", "s-dftd3, D3 dispersion energies at several volumes (2 atoms): 2 s on 4 vCPUs (AMD EPYC).", "Together these used 2.2 vCPU-minutes."]}}